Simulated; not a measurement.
{"formula": "Na3Sn2ClF6", "space_group": "R-3c", "property": "point defect", "of": {"defect": "Tb on Na's site", "site": ["Na", "12c", 0, 0, 0.1844]}, "method": {"name": "r²SCAN supercell at one k-point, searched from several starting structures in PBEsol, relaxed in VASP, given its energies by single points in our DFT code, corrected for its size, and set against HSE06's band edges, with the 4f electrons of Tb held in the core, as many as Tb³⁺ has", "program": "VASP 6.6.1 for the supercells' structures, with our DFT code for their energies, our DFT code for the band edges and the permittivity, and pydefect 0.10.1 for the correction", "known_error": "This sort of defect wasn't checked systematically, but donors' levels deeper than 0.1 eV were 0.4 eV from measured ones on average, and anion vacancies' 0.6 eV; any level at which the 4f shell of Tb gains or loses an electron is missing, and so is any charge that needs one; formation energies were 0.5 eV off for Schottky and Frenkel pairs, nearly all in halides, and a like calculation of neutral oxygen vacancies was 0.8 eV off. All those tests but the oxygen vacancies' had VASP's energies for the supercells, and not our DFT code's. The cells weren't relaxed again in our DFT code, which would usually change the energies only slightly. A capture's relaxation and emission peak are more sensitive to that."}, "notes": ["The competing phases have Tb only as trivalent, so a real phase with another valence could raise the defect's least cost.", "The remaining notes are on the crystal's structure and ground state.", "The gap of a halide in r²SCAN is typically 25 to 35% too narrow, by our tests."], "caution": "Some of these results are doubtful; see the notes after them.", "structure": {"cell": {"a": 5.722, "c": 42.993}, "sites": [["Na", "6b", 0, 0, 0], ["Na", "12c", 0, 0, 0.1844], ["Sn", "12c", 0, 0, 0.1081], ["Cl", "6a", 0, 0, 0.25], ["F", "36f", 0.0434, 0.418, 0.3069]], "relaxed_in": "r²SCAN", "starting_structure": "a calculated one from the Materials Cloud three-dimensional crystals database, as copied in the data set Massive Atomic Diversity"}, "values": {"host_band_gap_eV": 4.23, "stable_charges": [2, 1, 0], "further_charges_may_be_stable": true, "transition_levels": [{"charges": "+2/+1", "above_valence_band_eV": 2.67, "below_conduction_band_eV": 1.57, "kind": "electron localised at the defect"}, {"charges": "+1/0", "above_valence_band_eV": null, "below_conduction_band_eV": null}], "formation_energy_with_fermi_level_at_valence_band_top_eV": {"+2": -2.75, "+1": -0.09, "0": 3.89}, "formation_energy_with_fermi_level_in_mid_gap_eV": 1.48, "growth_for_these_energies": {"favours_the_defect": "most", "chemical_potentials_from_elements_at_0_K_eV": {"Tb": -7.23, "Na": -2.35}, "in_equilibrium_with": ["elemental Sn", "solid NaCl from the Materials Project", "solid NaSn₂F₅ from the Materials Project", "solid NaTbF₄ (structure by analogy)"]}, "unpaired_electrons_outside_4f_shells": {"+2": 0, "+1": 1, "0": 0}, "capture_of_a_carrier": {"charge_before": 1, "captures": "hole", "zero_phonon_line_eV": 2.67, "relaxation_energy_eV": 1.2, "mean_phonon_energy_meV": 36, "huang_rhys_factor": 33.7, "classical_barrier_to_nonradiative_capture_eV": 0.44, "emission_peak_if_radiative_eV": 1.46, "emission_width_at_300_K_eV": 0.63}}, "ground_state": {"method": "r²SCAN", "program": "our DFT code", "energy_above_hull_meV_per_atom": 0, "magnetic_order": "none"}, "notes_on_the_results": {"notes": ["Charges from +2 to 0 were calculated, in a supercell of 72 atoms whose images lie 9.9 Å apart. There, at one mean-value k-point, away from Γ, VASP relaxed 13 defect structures with PBEsol, and then, with r²SCAN, the best at each charge that the defect held. A relaxation stops, often at its first step in the second functional, once it is predicted to gain under 4 meV more in the first or 8 meV in the second, and that gain is counted. One that runs out of steps may have up to 50 meV left. The size correction (after Kumagai and Oba) uses a static permittivity of 6.1 to 13.3 by axis. Of two sites it is on the one that is lowest at a charge of +2, by 0.15 eV in PBEsol. Its other charges were started only there, and on another site its levels may differ.", "Aligned by the mean electrostatic potential, HSE06's valence-band top lies 0.42 eV below r²SCAN's, and its conduction-band bottom 0.16 eV above r²SCAN's, whose gap is 3.65 eV with the supercell's settings. These values leave out spin–orbit coupling, which narrows the ground state's gap by 0.02 eV. Unless it is said below, a deep level stays put while those edges move, so its depth changes by that edge's shift.", "The formation energies and levels are from single points in our DFT code with r²SCAN, at the same k-point, on the structures that VASP relaxed: the perfect cell's and the defect's at charges of +2, +1 and 0, and also as the trapped electron distorts it. The elements' energies are our DFT code's too, as the chemical potentials are. The structures, the spins, the orbitals that decide which states count and the relaxation that follows a capture are VASP's. So are r²SCAN's own gap and band edges above, and the energy by which the perfect crystal traps a carrier, which therefore compares only roughly with the energies here. Our DFT code holds the 4f electrons of Tb in the core too, with an f projector that was set by agreement with VASP.", "At the level (+2/+1) the electron is localised on a pair of Sn that were 3.73 Å apart. Its energy is taken from the orbital that it fills, in the distorted cell with that orbital empty, since r²SCAN would spread it out, and moves with the conduction-band bottom from r²SCAN to HSE06. The level (+1/0) isn't settled, since if the localised electron comes out too deep, it comes out too near the conduction band. The crossing (+2/0) doesn't depend on that, and lies 3.32 eV above the valence-band top.", "At a charge of +2, it has 6 F at 2.20 to 2.29 Å and 1 Cl at 2.72 Å, where Na had 6 F at 2.31 to 2.45 Å and 1 Cl at 2.82 Å. At a charge of 0, it has 6 F at 2.12 to 2.38 Å and 1 Cl at 2.66 Å, where Na had 6 F at 2.31 to 2.45 Å and 1 Cl at 2.82 Å, and lies 0.3 Å off the site, and 2 Sn atoms have moved 0.8 to 0.9 Å away from the defect's site. At a charge of +1 the defect has the localised electron. It is shared by two Sn, which close from 3.73 to 3.27 Å and hold 47% and 22% of its orbital.", "At a charge of +1 the defect can capture a hole from the valence-band top, which frees 2.67 eV. The atoms then move, by 8.1 amu^½ Å in mass-weighted distance, and give 1.20 eV to phonons, so the emission peaks at 1.46 eV. Of that relaxation, 0.38 eV is the correction for the cell's size, mostly for the ions' polarisation beyond it. The motion and its forces are only those within the cell. By the forces that set off that motion, the phonons' mean energy is 36 meV, and so the Huang–Rhys factor is 34. That makes the band 0.49 eV wide at half its height in the cold, and 0.63 eV at 300 K. The two states' parabolas cross 0.44 eV up, which is the classical barrier to capture without light. Any error in HSE06's gap passes into these energies. Stiff modes rule the phonons' mean energy, so the Huang–Rhys factor is a lower bound. This isn't the light of a transition within Tb's own d or f shells, which wasn't calculated. The hole is taken from its band's edge, though by this method it first traps itself in this crystal, by 1.35 eV, which would lower the zero-phonon line by as much. In our tests in GaN, this method's emission peaks were 0.15 to 0.9 eV too low.", "At a charge of 0 at least one starting structure didn't settle, or rearranged the whole cell, and is left out. The 4f electrons of Tb are held in the core, so any band edge, level or trapping that they would bring is left out. No run was made at a negative charge, since the search stops where PBEsol shows no level of the defect's own for more electrons, so such a state isn't ruled out.", "By this method an electron also traps itself in the perfect crystal, by 0.79 eV, so no more than the rest of its depth binds it to the defect.", "These numbers aren't settled, and are only for information. Counted from the valence-band top, the runs put the level (+1/0) at 3.98 eV.", "Cl₂ and F₂ are taken as no richer than at 1000 K and 1 bar, and all else is at 0 K. With the Fermi level less than 1.38 eV above the valence-band top its energy is below zero, so it would form until it had pushed the Fermi level back.", "Only the nearest neighbours are listed, so longer bonds may be left out. HSE06 often makes so wide a gap too narrow, by a few tenths of an eV or, in the widest, by over 2 eV, so levels may lie further from one edge or both than is given, and one just inside the true gap may be missed. The edges' error also passes into the formation energies of charged states, and of those with a shallow or localised carrier."]}, "run_times": {"this_property": ["Our DFT code, r²SCAN single point (24 atoms, 32 k-points): 11 s on 4 vCPUs (AMD EPYC).", "Our DFT code, HSE06 single point with band energies (24 atoms, 16 k-points, bands at 2 k-points): 75 s on 16 vCPUs (AMD EPYC).", "Our DFT code, r²SCAN single point with band energies (24 atoms, 50 k-points, bands at 4 k-points): 13 s on 4 vCPUs (AMD EPYC).", "Our DFT code, r²SCAN DFPT Γ-point phonons, permittivity and Born charges with their ground state (24 atoms, 32 k-points, further k-points of its own for the field's response): 70 s on 16 vCPUs (AMD EPYC).", "pydefect, finite-size charge corrections, 23 runs: 2 to 6 s each on 4 vCPUs, summing to 83 s.", "Our DFT code, r²SCAN single point, 4 runs (72 atoms, 1 k-point): from 9 s (charged cell) to 28 s (spin-polarised, charged cell) on 16 vCPUs (Intel Xeon), summing to 57 s.", "Our DFT code, r²SCAN single point (72 atoms, 1 k-point): 17 s on 4 vCPUs (Intel Xeon).", "Our DFT code, r²SCAN single point with band energies (24 atoms, 50 k-points, bands at 13 k-points): 37 s on 4 vCPUs (Intel Xeon).", "Its runs, timed or not, include those on the perfect crystal, and any on an element, but not those behind its hull of competing phases."]}}